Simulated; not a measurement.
{"formula": "K3NiPd3O8", "space_group": "C2/m", "property": "orbital make-up of the electronic states", "method": {"name": "r²SCAN+U (U = 2.4 eV on Ni), with Löwdin's projections of the states", "program": "our DFT code", "known_error": "In our tests on eleven compounds of Cr to Ni, VASP's U, which acts on other orbitals than our DFT code's, gave the d states 1 to 9 points more of the valence edge, in one made the lowest empty state another band's, and moved the d states' centre up by up to 0.4 eV and the anion's p down by up to 0.6 in the five where those were compared, while another choice of orbitals often changes a share by 10 to 60% of itself."}, "notes": ["Our DFT code projects the states on free atoms' orbitals, made orthogonal by Löwdin's method, and our own script averages over energy, so counts and shares are approximate.", "A shell's centre is the mean energy of the middle 80% of its filled states, over all its element's atoms, and its marks are the means around their 10% and 90% points. Its count includes its share of the bonds, so a formally empty shell has one too.", "What a shell has below the lowest energy that is counted, as in the 2s bands of N, O and F, is left out, so its count can be short.", "Energies are from the valence-band top, and states are counted down to −12 eV, or −17 for K 3p. A shell may have gaps between its marks, so its centre is a mean and needn't be a level. Weight in a distant band can pull a mark far out, and the centre too.", "The U lowers the filled states of the shell that it acts on and raises the empty ones, so these figures depend on its size.", "The shares of the highest filled and the lowest empty state are means over any states that are degenerate with them. Those within 0.3 eV can differ, since a flatter band nearby can outweigh that state.", "The rest of the states lies in shells that aren't named, such as most elements' outer s, or in no orbital, as between the atoms. Most metals' empty p shells aren't projected on, so their neighbours' counts and shares take in part of that weight.", "The remaining notes are on the crystal's structure and ground state.", "r²SCAN+U can choose the wrong magnetic order, or give one to a crystal that really has none."], "caution": "The crystal's structure or ground state is in some doubt; see the notes after the results.", "values": {"filled_shells": {"K 3p": {"electrons_per_atom": 5.9, "centre_eV": -13.64, "lower_mark_eV": -14.3, "upper_mark_eV": -13.1}, "Ni 3d": {"electrons_per_atom": 8.2, "centre_eV": -2.99, "lower_mark_eV": -5.5, "upper_mark_eV": -1.3}, "Pd 4d": {"electrons_per_atom": 8.0, "centre_eV": -3.91, "lower_mark_eV": -6.4, "upper_mark_eV": -1.2}, "O 2p": {"electrons_per_atom": 5.0, "centre_eV": -3.5, "lower_mark_eV": -6.2, "upper_mark_eV": -1.1}}, "shares_within_0.3_eV_of_the_valence_band_top_percent": {"O 2p": 56, "Pd 4d": 34, "Ni 3d": 5, "the rest": 5}, "shares_within_0.3_eV_of_the_conduction_band_bottom_percent": {"Pd 4d": 46, "O 2p": 43, "Ni 3d": 1, "the rest": 10}, "shares_of_the_highest_filled_state_percent": {"O 2p": 52, "Pd 4d": 41, "Ni 3d": 1, "the rest": 6}, "shares_of_the_lowest_empty_state_percent": {"Pd 4d": 46, "O 2p": 41, "Ni 3d": 1, "the rest": 12}}, "structure": {"cell": {"a": 10.965, "b": 6.149, "c": 6.927, "beta": 120.68}, "sites": [["K", "2a", 0, 0, 0], ["K", "4e", 0.25, 0.25, 0], ["Ni", "2c", 0, 0, 0.5], ["Pd", "2d", 0, 0.5, 0.5], ["Pd", "4f", 0.25, 0.25, 0.5], ["O", "4i", 0.2265, 0, 0.6708], ["O", "4i", 0.2584, 0, 0.3181], ["O", "8j", 0.0343, 0.255, 0.3355]], "relaxed_in": "r²SCAN+U (U = 2.4 eV on Ni)", "starting_structure": "a calculated one from the Alexandria database"}, "ground_state": {"method": "r²SCAN+U", "program": "our DFT code", "energy_above_hull_meV_per_atom": 54, "magnetic_order": "antiferromagnetic"}, "notes_on_the_results": {"notes": ["The highest energy at which K 3p holds most of the states is −13.04 eV, and the next band begins 6.00 eV above that.", "The remaining notes are on the crystal's structure and ground state.", "The crystal has moments on Pd, which has no U, and in our tests on such compounds the gap in r²SCAN+U was typically a third of HSE06's."]}, "run_times": {"this_property": ["Our DFT code, r²SCAN+U single point with density of states (30 atoms, 108 k-points, 600-point k-mesh for the density of states, spin-polarised): 14 min on 16 vCPUs (Intel Xeon)."]}}